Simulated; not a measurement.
{"material": "perovskite CaZrO₃, as a (001) film at +2% biaxial strain", "wanted": "its permittivity, soft modes and gap, as a capacitor's dielectric", "series": ["perovskite CaMO₃, as a (001) film at +2% biaxial strain: M changes", "perovskite AZrO₃, as a (001) film at +2% biaxial strain: A changes", "perovskite CaZrO₃, as a (001) film under biaxial strain: the strain changes", "perovskite CaZrO₃, as a (hkl) film at +2% biaxial strain: the film's plane changes"], "method": "Plane-wave PAW DFT in VASP 6.6.1 (a patched build, r10 and r13), at 0 K and without spin, in a neutral periodic cell, Ca₄Zr₄O₁₂. It has a cutoff of 600 eV, mostly the GW potentials, a correction for Pulay stress, and 16 k-points, moved a quarter of a step off Γ. The learned potential PET-MAD searched for distortions from 34 shaken starts, in 2 orientations, and PBEsol relaxed its lowest minimum. Each functional relaxed the atoms and the lattice itself, and went on downhill wherever a vibration at Γ was unstable, alone or with a strain, whose stiffness was taken from the learned potential. So only distortions with this cell's period were tried. The film is a bulk cell with no surfaces, which can stretch and shear out of its plane. Its strain is counted from the stress-free cell's lattice in the same functional, made cubic at its own volume, and is positive in tension. Force constants are by central differences: along all 57 directions in PBEsol, and along the soft and polar ones (12 in r²SCAN+rVV10 and 13 in the LDA) in the others, with PBEsol's between the rest. Optical permittivities and Born charges are by perturbation theory, which VASP doesn't have for meta-GGAs. So each permittivity that is labelled r²SCAN+rVV10 has that functional's structure and forces, but PBEsol's optical part and Born charges on that structure. For fields of 1 MV/cm, the atoms are relaxed at fixed strain under the field's forces on their zero-field Born charges, with the symmetry that the field leaves. Gaps are on a finer mesh through Γ. A hybrid's is for the r²SCAN+rVV10 structure, as PBEsol's gap there plus the hybrid's change from it on a coarse mesh. The dielectric-dependent hybrid is PBE0 with its share of exact exchange set to 1 over PBEsol's mean optical permittivity there. In PBEsol and the LDA the force constants and the relaxations in a field have a real-space grid twice as fine as the structure's, since the force on Zr is sensitive to it.", "definitions": "Permittivities are relative and at fixed strain, for one domain with classical ions at 0 K, and have no part from moving walls, hopping defects or carriers. a, b and c are the conventional axes of the ideal perovskite structure, as this cell deforms them. Where it shears them, values along a, b and c are along the three perpendicular directions that lie nearest to them. A mean is a third of the trace. A numerical range is for every force constant being 0.1 eV/Å² stiffer or softer, and a permittivity is given as over a value where a direction that carries a dipole is too flat to resolve. The permittivity between two fields is the change in electric displacement over the change in field, each applied to the relaxed cell. An axis's soft mode is the lowest transverse vibration that gives at least a tenth of the ions' permittivity along it, or else the one that gives most. Where several give about a tenth, a slight change in the forces can change which that is. Even with no strain, a film's plane can split equal vibrations, and so their share. A negative frequency is an imaginary one. A polar distortion is one that allows a polarisation which the ions on their ideal sites wouldn't, and may be only a dopant's off-centring. Shifts are from the nearest ideal sites, less the anions' mean shift. Their polarisation has no part from the electrons, and includes that of the atoms that move around a dopant or vacancy, which isn't ferroelectricity. Space groups hold within 0.012 Å, and coordinations are Hoppe's effective ones. A cell's framework is the bonds of the cations on Zr's sites, up to 1.3 times each one's mean length. The cell counts as its phase while it keeps most of the ideal framework's bonds, gains few others, and keeps roughly its shape, so it may be tilted, distorted, or rebuilt around a dopant.", "known_errors": ["Against measurements, where the first method is judged by marks that were set beforehand. In these checks alone, a cell with any polar distortion counts as having a 1/ε of 0, since none of the measured crystals is ferroelectric.", "1/ε of zirconates, hafnates, scandates and like perovskites at room temperature, in r²SCAN+rVV10, PBEsol and the LDA: 22 values are off by a mean 10%, 13% and 11%, or with signs −2.5%, −8% and −2.3% (mark 20%). That passes.", "1/ε between undoped oxides or their axes, in r²SCAN+rVV10, PBEsol and the LDA: 20 changes are off by 23%, 24% and 26% of their mean size (mark 50%); the sign is right in 20, 20 and 20 of 20 (mark 80%). That passes. Scored again afterwards, with each polar cell's own permittivity: 20 changes are off by 24%, 26% and 26% of their mean size; the sign is right in 20, 19 and 20 of 20.", "Anatase's soft mode under strain, with no measurement on strained rutile, in r²SCAN+rVV10, PBEsol and the LDA: 3 changes are off by 113%, 121% and 62% of their mean size (mark 50%); the sign is right in 3, 3 and 3 of 3 (mark 100%). That misses.", "The permittivity in a field has no check against measurements for such oxides.", "Undoped oxides' soft modes at room temperature, in r²SCAN+rVV10, PBEsol and the LDA: 11 values are off by a mean 17%, 27% and 15%, or with signs −14%, −27% and −9% (mark 15%). That misses.", "Lattice constants from rutile to RuO₂, IrO₂ and SnO₂, in r²SCAN+rVV10, PBEsol and the LDA: 6 changes are off by 10%, 17% and 16% of their mean size (mark 20%); the sign is right in 6, 6 and 6 of 6 (mark 100%). That passes.", "Undoped oxides' lattice constants at room temperature, in r²SCAN+rVV10, PBEsol and the LDA: 12 values are off by a mean 0.2%, 0.3% and 1.2%, or with signs −0.2%, −0.3% and −1.2% (mark 0.5%). That passes.", "Undoped oxides' optical permittivity, which for the first method is PBEsol's on its structure, in r²SCAN+rVV10, PBEsol and the LDA: 7 values are off by a mean 15%, 16% and 15%, or with signs 15%, 16% and 15% (mark 10%). That misses.", "Undoped oxides' gaps, mostly optical ones, in HSE06, the dielectric-dependent hybrid, r²SCAN+rVV10, PBEsol and the LDA: 18 values are off by a mean 8%, 6%, 29%, 42% and 40%, or with signs −2.6%, 3.0%, −29%, −42% and −40% (mark 10%); 11 changes are off by 38%, 20%, 38%, 48% and 43% of their mean size (mark 50%); the sign is right in 10, 11, 10, 9 and 10 of 11 (mark 80%). That passes.", "A ferroelectric cell's permittivity is that of one frozen domain. So a dopant or strain that makes it more polar can lower it here, and yet raise it at room temperature, by bringing the Curie point nearer. No such permittivity has a check against measurements.", "A finer k-mesh moved a soft mode's force constant by up to 0.1 eV/Å² in rutile, anatase and SrTiO₃, which is about 3% of a permittivity of 100, and 30% of one of 1,000. Equivalent axes can differ by as much. Four cases were repeated whole on finer meshes, which moved their gaps by under 1%.", "In the first 63 repeats in Quantum ESPRESSO, with other potentials, PBEsol's 1/ε differed by a median 3%. Soft crystals differed more: KTaO₃'s permittivity was about 330 here and 2,500 there, and BaO's 109 and 75.", "The learned potential slightly favours polar forms. Of the first 135 cells that were searched again from another seed, two ended lower, by 1 and 4 meV per formula unit. "], "static_permittivity_normal_to_the_film": {"r²SCAN+rVV10": 26.5, "PBEsol": 28.4, "LDA": 25.6}, "static_permittivity_along_a_b_c": {"r²SCAN+rVV10": [43.2, 98.9, 26.5], "PBEsol": [48.4, 130, 28.4], "LDA": [40.9, 109, 25.5]}, "mean_static_permittivity": {"r²SCAN+rVV10": 56.2, "PBEsol": 69.1, "LDA": 58.5}, "optical_permittivity_along_a_b_c": {"PBEsol on the r²SCAN+rVV10 structure": [4.71, 4.65, 4.69], "PBEsol": [4.71, 4.65, 4.69], "LDA": [4.71, 4.65, 4.69]}, "normal to the film": {"static_permittivity's_numerical_range": {"r²SCAN+rVV10": [26.1, 27.0], "PBEsol": [27.9, 29.0], "LDA": [25.2, 26.0]}, "permittivity_between_fields_of_±1_MV_per_cm": {"r²SCAN+rVV10": 26.6, "PBEsol": 28.4, "LDA": 25.5}, "polarisation_gained_in_each_field_uC_per_cm2": {"r²SCAN+rVV10": [2.26, 2.26], "PBEsol": [2.43, 2.43], "LDA": [2.17, 2.17]}, "energy_stored_in_each_field_J_per_cm3": {"r²SCAN+rVV10": [1.13, 1.13], "PBEsol": [1.21, 1.21], "LDA": [1.09, 1.09]}}, "soft_mode_along_a_b_c_per_cm": {"r²SCAN+rVV10": [113, 70, 242], "PBEsol": [105, 60, 162], "LDA": [111, 62, 167]}, "its_share_of_the_ions'_permittivity": {"r²SCAN+rVV10": [0.36, 0.75, 0.12], "PBEsol": [0.39, 0.8, 0.1], "LDA": [0.35, 0.78, 0.11]}, "the_cell's_lowest_and_highest_optical_vibration_per_cm": {"PBEsol": [60, 744]}, "gap_eV": {"r²SCAN+rVV10": 4.53, "PBEsol": 3.97, "LDA": 4.01, "HSE06": 5.63, "dielectric-dependent hybrid": 6.03}, "dielectric-dependent_hybrid's_share_of_exact_exchange": 0.213, "space_group": {"r²SCAN+rVV10": "P2_1/m", "PBEsol": "P2_1/m", "LDA": "P2_1/m"}, "a_b_c_A": {"r²SCAN+rVV10": [4.079, 4.079, 3.954], "PBEsol": [4.071, 4.071, 3.945], "LDA": [4.033, 4.033, 3.908]}, "angles_deg": {"r²SCAN+rVV10": [90.0, 92.0, 90.0], "PBEsol": [90.0, 92.0, 90.0], "LDA": [90.0, 92.2, 90.0]}, "volume_per_formula_unit_A3": {"r²SCAN+rVV10": 65.76, "PBEsol": 65.33, "LDA": 63.53}, "mean_polar_shift_of_Zr_along_a_b_c_A": {"r²SCAN+rVV10": [0.0, 0.0, 0.0], "PBEsol": [0.0, 0.0, 0.0], "LDA": [0.0, 0.0, 0.0]}, "mean_angle_at_the_anions_that_join_octahedra_deg": {"r²SCAN+rVV10": 145.7, "PBEsol": 145.6, "LDA": 144.7}, "as_a_film": {"normal_along_a_b_c": [0.02, 0.0, 1.0], "mean_stress_in_the_plane_GPa": {"r²SCAN+rVV10": 6.3, "PBEsol": 6.1, "LDA": 6.5}, "energy_over_the_stress-free_cell_meV_per_formula_unit": {"r²SCAN+rVV10": 51.7, "PBEsol": 49.6, "LDA": 51.4}}, "what_explains_them_in_r²SCAN+rVV10": {"by_element": {"Ca": {"mean_bond_A": 2.465, "shortest_bond_A": 2.343, "coordination": 6.2, "largest_shift_A": 0.31, "mean_PBEsol_born_charge_along_a_b_c_e": [2.46, 2.36, 2.43]}, "Zr": {"mean_bond_A": 2.111, "shortest_bond_A": 2.077, "coordination": 6.0, "largest_shift_A": 0.0, "mean_PBEsol_born_charge_along_a_b_c_e": [5.8, 5.72, 5.93]}, "O": {"largest_shift_A": 0.64, "mean_PBEsol_born_charge_along_a_b_c_e": [-2.75, -2.69, -2.79]}}, "framework's_bonds": {"ideal": 24, "lost": 0, "new": 0}, "valence_edge": {"over_the_mean_potential_at_the_oxygen_cores_eV": 121.39, "elements'_shares": {"O": 0.96}}, "conduction_edge": {"over_the_mean_potential_at_the_oxygen_cores_eV": 125.92, "elements'_shares": {"Zr": 0.86, "O": 0.08, "Ca": 0.07}}}, "changes": {"from": "perovskite CaZrO₃, as a (001) film at 0% biaxial strain", "1000 over the static permittivity normal to the film": {"r²SCAN+rVV10": 3.5, "PBEsol": 3.4, "LDA": 3.7, "methods_agree_on_the_sign": "yes"}, "1000 over the mean static permittivity": {"r²SCAN+rVV10": -9.8, "PBEsol": -10.3, "LDA": -10.4, "methods_agree_on_the_sign": "yes"}, "the permittivity between fields of ±1 MV/cm normal to the film": {"r²SCAN+rVV10": -2.7, "PBEsol": -3.2, "LDA": -2.7, "methods_agree_on_the_sign": "yes"}, "the gap, in eV": {"r²SCAN+rVV10": -0.05, "PBEsol": -0.05, "LDA": -0.03, "HSE06": -0.05, "dielectric-dependent hybrid": -0.06, "methods_agree_on_the_sign": "yes"}}, "r²SCAN+rVV10_structure": {"cell_A": [[3.94, 0.0, 3.951], [-4.219, 0.0, 3.951], [0.0, -8.159, 0.0]], "fractional_positions": {"Ca": "0.9824 0.9490 0.5000; 0.0176 0.0510 0.0000; 0.5104 0.4497 0.5000; 0.4896 0.5503 0.0000", "Zr": "0.0000 0.5000 0.7500; 0.0000 0.5000 0.2500; 0.5000 0.0000 0.7500; 0.5000 0.0000 0.2500", "O": "0.1040 0.5439 0.5000; 0.8960 0.4561 0.0000; 0.3023 0.2997 0.8041; 0.3951 0.0370 0.5000; 0.3023 0.2997 0.1959; 0.6049 0.9630 0.0000; 0.1965 0.8004 0.8095; 0.1965 0.8004 0.1905; 0.8035 0.1996 0.6905; 0.6977 0.7003 0.6959; 0.8035 0.1996 0.3095; 0.6977 0.7003 0.3041"}}, "run_times": ["a search with the learned potential PET-MAD, 2 runs (20 atoms): 64 to 92 s each on 16 vCPUs (AMD EPYC).", "PBEsol relaxation in VASP, 4 runs (20 atoms): 86 to 230 s each on 16 vCPUs (AMD EPYC, Intel Xeon).", "PBEsol forces on displaced atoms in VASP, 8 runs (20 atoms): 560 to 1,223 s each on 16 vCPUs (AMD EPYC).", "r²SCAN+rVV10 relaxation in VASP, 2 runs (20 atoms): 686 to 1,049 s each on 16 vCPUs (AMD EPYC).", "PBEsol permittivity and Born charges by perturbation theory in VASP, 3 runs (20 atoms): 500 to 764 s each on 16 vCPUs (AMD EPYC).", "r²SCAN+rVV10 forces on displaced atoms in VASP, 6 runs (20 atoms): 509 to 871 s each on 16 vCPUs (AMD EPYC).", "r²SCAN+rVV10 relaxation under constant forces in VASP (20 atoms): 1,219 s on 16 vCPUs (Intel Xeon).", "r²SCAN+rVV10 levels on a fine mesh in VASP (20 atoms): 324 s on 16 vCPUs (AMD EPYC).", "PBEsol relaxation under constant forces in VASP (20 atoms): 263 s on 16 vCPUs (AMD EPYC).", "PBEsol levels on a fine mesh in VASP, 3 runs (20 atoms): 126 to 215 s each on 16 vCPUs (AMD EPYC).", "LDA relaxation in VASP, 2 runs (20 atoms): 135 to 154 s each on 16 vCPUs (AMD EPYC).", "LDA forces on displaced atoms in VASP, 4 runs (20 atoms): 275 to 704 s each on 16 vCPUs (AMD EPYC, Intel Xeon).", "LDA permittivity and Born charges by perturbation theory in VASP (20 atoms): 474 s on 16 vCPUs (AMD EPYC).", "LDA relaxation under constant forces in VASP (20 atoms): 351 s on 16 vCPUs (AMD EPYC).", "LDA levels on a fine mesh in VASP (20 atoms): 198 s on 16 vCPUs (AMD EPYC).", "HSE06 single point in VASP, 2 runs (20 atoms): 314 to 498 s each on 32 vCPUs (AMD EPYC).", "dielectric-dependent hybrid single point in VASP (20 atoms): 355 s on 32 vCPUs (AMD EPYC)."]}